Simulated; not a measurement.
{"material": "Fm-3m VN(100) on Pmmn Cu₃Sn(001)", "family": "joints between two conductors", "design": {"substrate": "Cu3Sn", "film": "VN", "fit": 1}, "method": "One abrupt interface between two stoichiometric slabs in vacuum, at 0 K, with the film strained to the substrate. Indices are on the axes of each space group's standard setting. Each crystal was relaxed beforehand in r²SCAN+rVV10 in VASP. The learned potential PET-MAD ranked its faces and endings, and with D3 chose the arrangement, and but for magnetic metals and some other magnets set the film's thinning and inner displacements and each slab's far face, which DFT holds as they are. r²SCAN+rVV10 in our DFT code (PAW, 480 eV, dipole correction) relaxed up to 6 Å on each side of the interface, and the same atoms of each slab alone, for up to three pairs of endings. The values are those of the pair with the highest work of separation less the cost of its two cuts, which is the potential's less what the bare slabs gain in DFT.", "check_against_measurements": {"summary": "The works were compared with published values for 30 pairs. The 6 pairs of solid elements, whose values rest on estimated surface energies, were 0.27 J/m² off (root mean square), but the 24 of a metal on a carbide, nitride or boride, mostly measured as liquid drops and then raised by 28% (the median by which the solid metals' calculated surface energies exceed their liquids' measured surface tensions), were 1.3 J/m² too high on average, and their differences hardly beat predicting none (1.15 against 1.26 J/m²). The work functions of 41 faces, nearly all of elements, were 0.31 eV off, and 0.11 eV too low on average. Works between other compounds, and the distance, are unchecked. About a fifth of the library was added after this comparison: most of its magnets, ordered alloys and semimetals, every crystal of over 24 atoms, and those with Pr, Nd or a noble gas.", "properties": {"work of separation": {"bar": "missed, with an error in a change of 1.18 J/m², against a bar of 0.45 and 1.44 for predicting no change", "least_change_taken_as_resolved": "1.45 J/m²"}, "contact potential": {"bar": "missed, with an error in a change of 0.41 eV, against a bar of 0.30 and 0.82 for predicting no change", "least_change_taken_as_resolved": "0.45 eV"}}}, "warnings": ["VN is taken to have no magnetic order, and so has no spin here, whether or not r²SCAN would give it a moment.", "Nothing tests how far the two crystals would react in time, or whether this interface could be grown. Other faces, endings or oxygen contents can give very different values."], "substrate": {"formula": "Cu3Sn", "space_group": "Pmmn", "lattice_lengths_A": [4.282, 5.459, 4.757], "face": "(001)", "cells_in_the_ending": 1, "outer_planes_before_relaxing": "CuSn, Cu₂ at 0.9 Å, Cu₂ at 2.4 Å", "on_the_relaxed_bare_face": "each element's outermost atom lies at a depth of 0.0 Å for Sn and 0.5 Å for Cu", "bare_work_function_eV": 4.64}, "film": {"formula": "VN", "space_group": "Fm-3m", "lattice_lengths_A": [4.099, 4.099, 4.099], "face": "(100)", "cells_in_the_ending": 1, "outer_planes_before_relaxing": "VN, VN at 2.0 Å", "on_the_relaxed_bare_face": "each element's outermost atom lies at a depth of 0.0 Å for N and 0.3 Å for V", "note": "The lattice lengths are the unstrained crystal's, and the bare levels the strained film's.", "bare_work_function_eV": 3.65}, "fit": "8 cells of VN(100) on 3 of Cu₃Sn(001), with [001] along [100], in 70.1 Å² and 168 atoms; the film is strained by +4.5% and −0.1% in the plane and −0.9% along its normal", "values": {"work_of_separation_J_per_m2": 1.15, "shortest_distance_across_A": 2.06, "contact_potential_eV": -0.98}, "standard_errors": {}, "definitions": {"work_of_separation_J_per_m2": "The energy to part the interface into two relaxed slabs, with the film still strained.", "shortest_distance_across_A": "The shortest distance between an atom of the substrate and one of the film.", "contact_potential_eV": "The film's work function less the substrate's, on the bare faces that join."}, "search": ["the learned potential PET-MAD, with D3's dispersion, relaxed 32 placings, and has a work of separation of 1.35 J/m² for this one", "Cu₃Sn ends, before relaxing and in one cell of its face, in CuSn, Cu₂ at 0.9 Å, Cu₂ at 2.4 Å", "VN ends, before relaxing and in one cell of its face, in VN, VN at 2.0 Å"], "other_endings": [], "bonding": "shortest distance across 2.06 Å (N–Cu, the film's atom first); contacts within 1.17 times their covalent radii and 0.7 Å of both atoms' shortest: N–Cu 1.4 per nm² at 2.06 Å, N–Sn 1.4 per nm² at 2.36 Å, V–Sn 7.1 per nm² at 2.74–3.37 Å, V–Cu 5.7 per nm² at 2.91–3.22 Å", "structure": {"cell_A": [[4.282, 0.0, 0.0], [0.0, 16.378, 0.0], [0.0, 0.0, 38.4]], "symbols": "Sn Cu Cu Cu Cu Cu Cu Sn Sn Cu Cu Cu Cu Cu Cu Sn Sn Cu Cu Cu Cu Cu Cu Sn Sn Cu Cu Cu Cu Cu Cu Sn Sn Cu Cu Cu Cu Cu Cu Sn Sn Cu Cu Cu Cu Cu Cu Sn Sn Cu Cu Cu Cu Cu Cu Sn Sn Cu Cu Cu Cu Cu Cu Sn Sn Cu Cu Cu Cu Cu Cu Sn V N V N V N V N V N V N V N V N V N V N V N V N V N V N V N V N V N V N V N V N V N V N V N V N V N V N V N V N V N V N V N V N V N V N V N V N V N V N V N V N V N V N V N V N V N V N V N V N", "substrate_atoms": 72, "positions_from_the_learned_potential_A": [[2.14, 0.0, 6.59], [2.14, 2.73, 6.99], [4.28, 4.07, 7.51], [0.0, 1.39, 7.51], [2.14, 4.15, 9.03], [2.14, 1.31, 9.03], [4.28, 0.0, 9.66], [0.0, 2.73, 9.89], [2.14, 0.0, 11.39], [2.14, 2.73, 11.58], [0.0, 4.08, 12.27], [0.0, 1.38, 12.27], [2.14, 4.11, 13.76], [2.14, 1.35, 13.76], [0.0, 16.38, 14.44], [0.0, 2.71, 14.62], [2.15, 0.02, 16.09], [2.15, 2.7, 16.43], [0.01, 4.08, 16.91], [0.01, 1.31, 17.05], [2.15, 4.21, 18.52], [2.16, 1.25, 18.56], [0.06, 0.01, 19.48], [4.27, 2.81, 19.2], [2.14, 5.46, 6.59], [2.14, 8.19, 6.99], [4.28, 9.53, 7.51], [0.0, 6.85, 7.51], [2.14, 9.61, 9.03], [2.14, 6.77, 9.03], [4.28, 5.46, 9.66], [0.0, 8.19, 9.89], [2.14, 5.46, 11.39], [2.14, 8.19, 11.58], [0.0, 9.54, 12.27], [0.0, 6.84, 12.27], [2.14, 9.57, 13.76], [2.14, 6.81, 13.76], [0.0, 5.44, 14.44], [4.28, 8.19, 14.56], [2.15, 5.46, 16.13], [2.13, 8.19, 16.28], [4.27, 9.5, 16.89], [4.27, 6.86, 16.89], [2.12, 9.54, 18.53], [2.11, 6.84, 18.52], [0.01, 5.51, 19.01], [4.27, 8.18, 19.29], [2.14, 10.92, 6.59], [2.14, 13.65, 6.99], [4.28, 14.99, 7.51], [0.0, 12.31, 7.51], [2.14, 15.07, 9.03], [2.14, 12.23, 9.03], [4.28, 10.92, 9.66], [0.0, 13.65, 9.89], [2.14, 10.92, 11.39], [2.14, 13.65, 11.58], [0.0, 15.0, 12.27], [0.0, 12.3, 12.27], [2.14, 15.03, 13.76], [2.14, 12.27, 13.76], [0.0, 10.93, 14.44], [4.28, 13.67, 14.62], [2.15, 10.91, 16.12], [2.15, 13.69, 16.42], [0.01, 15.1, 17.01], [0.02, 12.28, 16.88], [2.16, 15.17, 18.54], [2.16, 12.17, 18.5], [0.01, 10.87, 18.99], [4.27, 13.59, 19.14], [2.27, 2.05, 31.59], [2.34, 16.37, 31.81], [0.41, 2.02, 29.78], [2.5, 2.03, 29.71], [2.35, 2.04, 27.7], [0.21, 2.04, 27.7], [0.49, 2.11, 25.73], [2.49, 2.0, 25.7], [2.33, 1.94, 23.65], [0.28, 2.04, 23.69], [0.5, 1.98, 21.76], [2.47, 2.04, 21.67], [2.27, 6.14, 31.59], [2.34, 4.09, 31.81], [0.41, 6.12, 29.78], [2.5, 6.12, 29.71], [2.35, 6.14, 27.7], [0.21, 6.14, 27.7], [0.49, 6.04, 25.72], [2.49, 6.15, 25.71], [2.33, 6.11, 23.67], [0.25, 6.16, 23.69], [0.52, 6.13, 21.78], [2.49, 6.15, 21.66], [0.13, 4.09, 31.59], [0.2, 2.04, 31.81], [2.55, 4.07, 29.78], [0.36, 4.07, 29.71], [0.21, 4.09, 27.7], [2.35, 4.09, 27.7], [2.29, 4.07, 25.67], [0.19, 4.08, 25.71], [0.48, 4.13, 23.7], [2.54, 4.05, 23.67], [2.32, 4.14, 21.79], [0.36, 4.11, 21.72], [2.27, 10.24, 31.59], [2.34, 8.18, 31.81], [0.41, 10.21, 29.78], [2.5, 10.22, 29.71], [2.35, 10.23, 27.7], [0.21, 10.23, 27.7], [0.26, 10.21, 25.74], [2.43, 10.25, 25.68], [2.31, 10.23, 23.61], [0.25, 10.23, 23.67], [0.5, 10.24, 21.75], [2.49, 10.22, 21.62], [0.13, 8.19, 31.59], [0.2, 6.13, 31.81], [2.55, 8.17, 29.78], [0.36, 8.17, 29.71], [0.21, 8.18, 27.7], [2.35, 8.18, 27.7], [2.69, 8.29, 25.81], [0.39, 8.15, 25.68], [0.48, 8.2, 23.61], [2.53, 8.18, 23.71], [2.3, 8.2, 21.79], [0.3, 8.19, 21.62], [2.27, 14.33, 31.59], [2.34, 12.28, 31.81], [0.41, 14.31, 29.78], [2.5, 14.31, 29.71], [2.35, 14.33, 27.7], [0.21, 14.33, 27.7], [0.28, 14.32, 25.73], [2.44, 14.29, 25.68], [2.31, 14.32, 23.6], [0.26, 14.31, 23.67], [0.48, 14.34, 21.73], [2.46, 14.3, 21.63], [0.13, 12.28, 31.59], [0.2, 10.23, 31.81], [2.55, 12.26, 29.78], [0.36, 12.26, 29.71], [0.21, 12.28, 27.7], [2.35, 12.28, 27.7], [2.67, 12.27, 25.8], [0.39, 12.27, 25.68], [0.49, 12.27, 23.6], [2.53, 12.27, 23.68], [2.32, 12.23, 21.74], [0.32, 12.25, 21.65], [0.13, 16.38, 31.59], [0.2, 14.32, 31.81], [2.55, 16.36, 29.78], [0.36, 16.36, 29.71], [0.21, 16.37, 27.7], [2.35, 16.37, 27.7], [2.69, 16.25, 25.8], [0.39, 0.01, 25.66], [0.48, 16.37, 23.57], [2.54, 16.34, 23.67], [2.32, 16.36, 21.7], [0.3, 16.36, 21.53]], "relaxed_positions_A": [[2.14, 0.0, 6.59], [2.14, 2.73, 6.99], [4.28, 4.07, 7.51], [0.0, 1.39, 7.51], [2.14, 4.15, 9.03], [2.14, 1.31, 9.03], [4.28, 0.0, 9.66], [0.0, 2.73, 9.89], [2.14, 0.0, 11.39], [2.14, 2.73, 11.58], [0.0, 4.08, 12.27], [0.0, 1.38, 12.27], [2.14, 4.11, 13.76], [2.14, 1.35, 13.76], [0.0, 16.38, 14.42], [-0.0, 2.71, 14.67], [2.14, 0.0, 16.11], [2.15, 2.69, 16.49], [0.02, 4.08, 16.96], [0.01, 1.29, 17.09], [2.15, 4.22, 18.58], [2.15, 1.24, 18.6], [0.03, -0.0, 19.46], [4.26, 2.81, 19.25], [2.14, 5.46, 6.59], [2.14, 8.19, 6.99], [4.28, 9.53, 7.51], [0.0, 6.85, 7.51], [2.14, 9.61, 9.03], [2.14, 6.77, 9.03], [4.28, 5.46, 9.66], [0.0, 8.19, 9.89], [2.14, 5.46, 11.39], [2.14, 8.19, 11.58], [0.0, 9.54, 12.27], [0.0, 6.84, 12.27], [2.14, 9.57, 13.76], [2.14, 6.81, 13.76], [-0.0, 5.44, 14.42], [4.28, 8.19, 14.6], [2.14, 5.43, 16.15], [2.13, 8.19, 16.28], [4.26, 9.52, 16.93], [4.26, 6.85, 16.92], [2.1, 9.55, 18.51], [2.1, 6.82, 18.5], [0.0, 5.51, 19.05], [4.26, 8.18, 19.32], [2.14, 10.92, 6.59], [2.14, 13.65, 6.99], [4.28, 14.99, 7.51], [0.0, 12.31, 7.51], [2.14, 15.07, 9.03], [2.14, 12.23, 9.03], [4.28, 10.92, 9.66], [0.0, 13.65, 9.89], [2.14, 10.92, 11.39], [2.14, 13.65, 11.58], [0.0, 15.0, 12.27], [0.0, 12.3, 12.27], [2.14, 15.03, 13.76], [2.14, 12.27, 13.76], [0.0, 10.94, 14.42], [4.28, 13.67, 14.67], [2.15, 10.94, 16.15], [2.15, 13.68, 16.49], [0.01, 15.09, 17.08], [0.02, 12.3, 16.96], [2.16, 15.14, 18.6], [2.15, 12.16, 18.57], [-0.0, 10.86, 19.05], [4.26, 13.57, 19.25], [2.5, 2.05, 31.61], [2.57, 16.38, 31.84], [0.64, 2.03, 29.81], [2.73, 2.03, 29.74], [2.58, 2.05, 27.73], [0.44, 2.05, 27.73], [0.69, 2.15, 25.74], [2.72, 2.02, 25.74], [2.52, 2.06, 23.73], [0.46, 2.05, 23.71], [0.66, 1.93, 21.76], [2.59, 2.05, 21.71], [2.5, 6.15, 31.61], [2.57, 4.09, 31.84], [0.64, 6.13, 29.81], [2.73, 6.13, 29.74], [2.58, 6.14, 27.73], [0.44, 6.14, 27.73], [0.67, 6.09, 25.73], [2.68, 6.16, 25.72], [2.53, 6.17, 23.64], [0.45, 6.11, 23.71], [0.75, 6.12, 21.79], [2.77, 6.22, 21.62], [0.36, 4.1, 31.61], [0.43, 2.05, 31.84], [2.78, 4.08, 29.81], [0.59, 4.08, 29.74], [0.44, 4.1, 27.73], [2.58, 4.1, 27.73], [2.5, 4.07, 25.68], [0.42, 4.11, 25.73], [0.69, 4.06, 23.71], [2.74, 4.1, 23.68], [2.56, 4.27, 21.77], [0.56, 4.1, 21.72], [2.5, 10.24, 31.61], [2.57, 8.19, 31.84], [0.64, 10.22, 29.81], [2.73, 10.22, 29.74], [2.58, 10.24, 27.73], [0.44, 10.24, 27.73], [0.45, 10.17, 25.73], [2.66, 10.28, 25.69], [2.53, 10.29, 23.6], [0.49, 10.24, 23.69], [0.78, 10.25, 21.79], [2.79, 10.17, 21.58], [0.36, 8.2, 31.61], [0.43, 6.14, 31.84], [2.78, 8.17, 29.81], [0.59, 8.18, 29.74], [0.44, 8.19, 27.73], [2.58, 8.19, 27.73], [2.91, 8.31, 25.8], [0.64, 8.15, 25.71], [0.66, 8.13, 23.67], [2.73, 8.21, 23.73], [2.59, 8.22, 21.79], [0.58, 8.19, 21.6], [2.5, 14.34, 31.61], [2.57, 12.28, 31.84], [0.64, 14.32, 29.81], [2.73, 14.32, 29.74], [2.58, 14.33, 27.73], [0.44, 14.33, 27.73], [0.41, 14.37, 25.74], [2.62, 14.3, 25.72], [2.52, 14.27, 23.67], [0.46, 14.36, 23.69], [0.64, 14.47, 21.76], [2.61, 14.33, 21.68], [0.36, 12.29, 31.61], [0.43, 10.24, 31.84], [2.78, 12.27, 29.81], [0.59, 12.27, 29.74], [0.44, 12.29, 27.73], [2.58, 12.29, 27.73], [2.86, 12.32, 25.79], [0.58, 12.28, 25.71], [0.68, 12.32, 23.66], [2.75, 12.28, 23.69], [2.59, 12.1, 21.73], [0.56, 12.27, 21.68], [0.36, 16.39, 31.61], [0.43, 14.33, 31.84], [2.78, 16.36, 29.81], [0.59, 16.37, 29.74], [0.44, 16.38, 27.73], [2.58, 16.38, 27.73], [2.86, 16.27, 25.77], [0.59, 0.03, 25.68], [0.66, 16.42, 23.57], [2.71, 16.37, 23.69], [2.43, 16.37, 21.76], [0.4, 16.39, 21.49]], "largest_force_eV_per_A": 0.069}, "run_times": ["structure search with the learned potential PET-MAD and D3 (168 atoms): 430 s on 16 vCPUs (AMD EPYC).", "r²SCAN+rVV10 relaxation of a slab in our DFT code, 4 runs (72 to 168 atoms): 213 to 2,002 s each on 16 vCPUs (Intel Xeon).", "r²SCAN+rVV10 single point of a slab in our DFT code, 3 runs (72 to 168 atoms): 53 to 651 s each on 16 vCPUs (AMD EPYC, Intel Xeon)."]}